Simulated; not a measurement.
{"formula": "Mg2Zn3SeS4", "space_group": "I-4m2", "property": "point defect", "of": {"defect": "interstitial H"}, "method": {"name": "r²SCAN supercell at one k-point, searched from several starting structures in PBEsol, corrected for its size, and set against HSE06's band edges", "program": "VASP 6.6.1, with our DFT code for the band edges and the permittivity, and pydefect 0.10.1 for the correction", "known_error": "Hydrogen's levels were 0.07 eV from measured ones on average in eight semiconductors, though in wide gaps it came out deep where a shallow state is also seen; formation energies were 0.5 eV off for Schottky and Frenkel pairs, nearly all in halides, and a like calculation of neutral oxygen vacancies was 0.8 eV off."}, "notes": ["Charges from +1 to −1 were calculated, in a supercell of 90 atoms whose images lie 11.7 Å apart. There, at one mean-value k-point, away from Γ, VASP relaxed 13 defect structures with PBEsol, and then, with r²SCAN, the best at each charge that the defect held. A relaxation stops, often at its first step in the second functional, once it is predicted to gain under 4 meV more in the first or 8 meV in the second, and that gain is counted. One that runs out of steps may have up to 50 meV left. The size correction (after Kumagai and Oba) uses a static permittivity of 7.5 to 7.9 by axis.", "H₂ is taken as no richer than at 1000 K and 1 bar, and all else is at 0 K. Steam and hydrogen's other gaseous compounds are counted only as solids at 0 K, so in a crystal that hydrogen reduces easily the true formation energy is higher.", "Only its likeliest places were calculated, so a lower one may have been missed. Only the nearest neighbours are listed, so longer bonds may be left out. HSE06 often makes so wide a gap too narrow, by a few tenths of an eV or, in the widest, by over 2 eV, so levels may lie further from one edge or both than is given, and one just inside the true gap may be missed. The edges' error also passes into the formation energies of charged states, and of those with a shallow or localised carrier.", "The remaining notes are on the crystal's structure and ground state.", "The gap in r²SCAN is typically 20 to 30% too narrow, by our tests."], "structure": {"cell": {"a": 3.917, "c": 27.898}, "sites": [["Mg", "4e", 0, 0, 0.1925], ["Zn", "2a", 0, 0, 0], ["Zn", "4e", 0, 0, 0.4066], ["Se", "2c", 0, 0.5, 0.25], ["S", "4f", 0, 0.5, 0.0467], ["S", "4f", 0, 0.5, 0.6403]], "relaxed_in": "r²SCAN", "starting_structure": "a calculated one, made by putting other elements into a structure from the Materials Project or the Crystallography Open Database and relaxing it with the learned potential PET-OMat"}, "values": {"host_band_gap_eV": 3.53, "stable_charges": [1, -1], "transition_levels": [{"charges": "+1/-1", "above_valence_band_eV": 2.1, "below_conduction_band_eV": 1.43}], "formation_energy_with_fermi_level_at_valence_band_top_eV": {"+1": 0.07, "-1": 4.26}, "formation_energy_with_fermi_level_in_mid_gap_eV": 1.83, "growth_for_these_energies": {"favours_the_defect": "most", "chemical_potentials_from_elements_at_0_K_eV": {"H": -0.71}, "in_equilibrium_with": ["H₂ gas at 1000 K and 1 bar"]}}, "ground_state": {"method": "r²SCAN", "program": "our DFT code", "energy_above_hull_meV_per_atom": 41, "magnetic_order": "none"}, "notes_on_the_results": {"notes": ["Aligned by the mean electrostatic potential, HSE06's valence-band top lies 0.45 eV below r²SCAN's, and its conduction-band bottom 0.12 eV above r²SCAN's, whose gap is 2.96 eV with the supercell's settings. Unless it is said below, a deep level stays put while those edges move, so its depth changes by that edge's shift.", "The level (+1/−1) takes more than one electron at once (negative U), and there the charge 0 lies 0.42 eV higher with its electron self-trapped (and its self-interaction taken out).", "At a charge of +1, it has 1 S at 1.35 Å, and one Zn atom has moved 0.7 Å away from it. At a charge of −1, it has 2 Mg at 1.88 Å and 1 Zn at 2.23 Å.", "The following capture's numbers are only for information, and aren't settled, since one of its two states is never stable. At a charge of 0 the defect can capture a hole from the valence-band top, which frees 2.52 eV. The atoms then move, by 3.9 amu^½ Å in mass-weighted distance, and give 1.25 eV to phonons, so the emission peaks at 1.27 eV. Of that relaxation, 0.13 eV is the correction for the cell's size, mostly for the ions' polarisation beyond it. The motion and its forces are only those within the cell. By the forces that set off that motion, the phonons' mean energy is 146 meV, and so the Huang–Rhys factor is 8.5. That makes the band 1.01 eV wide at half its height in the cold, and 1.01 eV at 300 K. The two states' parabolas cross 0.32 eV up, which is the classical barrier to capture without light. Any error in HSE06's gap passes into these energies. This capture is at the level (+1/0), 2.52 eV above the valence-band top and 1.01 eV below the conduction-band bottom. That isn't among the levels above, since the state at a charge of 0 misses being stable by 0.42 eV where it comes nearest. In that state the electron traps itself. 36% of its orbital is on one S, with 24% on one Zn and 14% on one H nearby. The S's bond to H, of 1.35 Å, lengthens by 0.31 Å, and its 3 bonds to Zn, of 2.41 to 2.44 Å, shorten by 0.10 Å. The S moves 0.22 Å relative to those neighbours.", "With the Fermi level at the valence-band top, the formation energy is 2.59 eV at a charge of 0. By these runs that charge is never stable."]}, "run_times": {"this_property": ["Our DFT code, r²SCAN single point (10 atoms, 49 k-points): 7 s on 4 vCPUs (AMD EPYC).", "Our DFT code, HSE06 single point with band energies (10 atoms, 49 k-points, bands at 2 k-points): 62 s on 16 vCPUs (AMD EPYC).", "Our DFT code, r²SCAN single point with band energies (10 atoms, 144 k-points, bands at 4 k-points): 10 s on 4 vCPUs (AMD EPYC).", "Our DFT code, r²SCAN DFPT Γ-point phonons, permittivity and Born charges with their ground state (10 atoms, 81 k-points, further k-points of its own for the field's response): 51 s on 4 vCPUs (AMD EPYC 9R45).", "pydefect, finite-size charge corrections, 17 runs: 2 to 3 s each on 4 vCPUs (AMD EPYC), summing to 40 s.", "Its runs, timed or not, include those on the perfect crystal, and any on an element, but not those behind its hull of competing phases."]}}